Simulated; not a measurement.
{"formula": "C14H14N2O4S", "space_group": "P-1", "property": "spin–orbit splittings at the band edges", "method": {"name": "r²SCAN with spin–orbit coupling", "program": "dft", "known_error": "In our tests on 11 semiconductors with no atom heavier than tellurium, r²SCAN's split-off energies were typically 5% under the measured ones (in Carrier and Wei, arXiv:cond-mat/0403409), while its gaps are usually too narrow, and its spin splittings have had only one test against measurement (Sakano et al., arXiv:1205.3005)."}, "notes": ["The bands, and so the gap, were made self-consistent with spin–orbit coupling, with no atom moved.", "The crystal has an inversion, which with time reversal keeps every level twofold, so no band's spins are split.", "Coordinates of k are in the reciprocal axes of the conventional cell.", "The remaining notes are on the crystal's structure and ground state.", "In a crystal of molecules, the gap in r²SCAN+rVV10 was typically 35 to 45% narrower than by G₀W₀ in our tests."], "values": {"r²SCAN_gap_without_the_coupling_eV": 2.04, "r²SCAN_gap_with_the_coupling_eV": 2.04, "valence_top_at": "zone-boundary point k = (0.5, 0, −0.5)", "conduction_bottom_at": "near k = (0.04, 0.5, −0.38)", "valence_spin_splitting_meV": 0, "valence_spin_splitting_coefficient_α_eV_Å": 0, "conduction_spin_splitting_meV": 0, "conduction_spin_splitting_coefficient_α_eV_Å": 0}, "structure": {"cell": {"a": 6.946, "b": 9.029, "c": 11.272, "alpha": 94.58, "beta": 97.67, "gamma": 105.73}, "sites": [["C", "2i", 0.0422, 0.0988, 0.3266], ["C", "2i", 0.1055, 0.7944, 0.5163], ["C", "2i", 0.0674, 0.3325, 0.5097], ["C", "2i", 0.1156, 0.9107, 0.6086], ["C", "2i", 0.2128, 0.2273, 0.3538], ["C", "2i", 0.2089, 0.5505, 0.9337], ["C", "2i", 0.232, 0.413, 0.9741], ["C", "2i", 0.2262, 0.3448, 0.445], ["C", "2i", 0.2746, 0.8073, 0.445], ["C", "2i", 0.2345, 0.8336, 0.9687], ["C", "2i", 0.2587, 0.686, 0.0116], ["C", "2i", 0.3079, 0.4072, 0.0963], ["C", "2i", 0.3337, 0.6807, 0.1326], ["C", "2i", 0.3575, 0.5459, 0.1742], ["H", "2i", -0.032, 0.9929, 0.744], ["H", "2i", 0.0794, 0.4231, 0.5816], ["H", "2i", 0.1997, 0.9059, 1.0404], ["H", "2i", 0.1512, 0.5477, 0.8392], ["H", "2i", 0.1147, 0.8114, 0.8907], ["H", "2i", 0.2584, 0.8784, 0.3723], ["H", "2i", 0.2489, 1.0101, 0.6303], ["H", "2i", 0.2903, 0.1789, 0.0693], ["H", "2i", 0.2736, 0.6934, 0.4041], ["H", "2i", 0.3587, 0.4442, 0.4658], ["H", "2i", 0.3747, 0.786, 0.1954], ["H", "2i", 0.4214, 0.8622, 0.5012], ["H", "2i", 0.3729, 0.9012, 0.9402], ["H", "2i", 0.4199, 0.5473, 0.2676], ["O", "2i", 0.0955, 0.2885, 0.7832], ["O", "2i", 0.2002, 0.1543, 0.9142], ["O", "2i", 0.4339, 0.083, 0.2493], ["O", "2i", 0.4173, 0.6363, 0.673], ["N", "2i", 0.1726, 0.2785, 0.8854], ["N", "2i", 0.3309, 0.2712, 0.135], ["S", "2i", 0.4122, 0.2362, 0.2721]], "relaxed_in": "r²SCAN+rVV10", "starting_structure": "a measured one from the Crystallography Open Database"}, "ground_state": {"method": "r²SCAN+rVV10", "program": "dft", "energy_above_hull_meV_per_atom": 306, "magnetic_order": "none"}, "notes_on_the_results": {"notes": ["Without the coupling, neither edge is a threefold level that lies clear of the other bands, so no split-off energy is given.", "The remaining notes are on the crystal's structure and ground state.", "Its volume ends 8% smaller than in the measured structure from which it began. The calculation leaves out thermal and zero-point expansion."]}, "run_times": {"this_property": ["r²SCAN single point, 2 runs (70 atoms): 13 s (18 k-points) and 49 s (72 k-points) on 16 vCPUs (Intel Xeon).", "r²SCAN single point with band energies, 2 runs (70 atoms, 18 k-points): 25 s (bands at 29 k-points) and 92 s (bands at 96 k-points) on 16 vCPUs (Intel Xeon).", "r²SCAN+SOC single point with band energies (70 atoms, 18 k-points, with a search for the band edges over many further k-points): 42 s on 16 vCPUs (AMD EPYC).", "Together these used 59 vCPU-minutes."]}}